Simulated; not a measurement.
{"formula": "Y6P5F", "space_group": "C2/m", "property": "optical response and colour of a metal", "method": {"name": "r²SCAN", "program": "dft", "known_error": "In our tests on 21 metals, its reflectance near 633 nm missed the measured one by 4 percentage points in the median, but by 19 to 28 in copper, TiN and AuAl₂, and in an earlier test by 38 in VN."}, "notes": ["The spectrum is that of independent particles, without local fields or spin–orbit coupling. The free electrons' damping isn't calculated, but taken as 0.1 eV. The transitions between bands are smeared by 0.1 eV, and their lifetimes, which would smooth peaks and dips, are left out.", "A reflectance is a flat surface's at normal incidence, and the colour is that of its mirror reflection in daylight. They and ε are means over polarisations. The film is free-standing and has that mean ε, and the sunlight is AM1.5G. The sphere is far smaller than the wavelength, and a value for a range is a mean over photon energy.", "The lowest plasmon is taken as the first energy at which ε₁ rises through zero with an ε₂ under 2, or under 5 if that zero is sharp. The strongest peak of energy loss can lie far higher. Over 8 eV ε₁ often grazes zero, so the plasmon can be many eV wide, and another zero could have counted. Its energy hasn't been tested against measurement."], "values": {"unscreened_plasma_energy_of_free_electrons_eV": 3.59, "polarisation_of_plasmon_and_onset": "none, as they are those of the mean ε", "lowest_plasmon_eV": 16.09, "interband_onset_eV": null, "reflectance_percent": {"450 nm": 32, "550 nm": 31, "633 nm": 24, "650 nm": 22}, "permittivity_at_633_nm": {"ε1": 7.6, "ε2": 3.0}, "interband_ε2": {"0.5 eV": 17, "0.75 eV": 7.1, "1 eV": 4.0, "1.25 eV": 2.5, "1.5 eV": 1.9, "2 eV": 3.2, "3 eV": 7.3, "5 eV": 7.6}, "colour_CIELAB": {"L*": 61, "a*": -6, "b*": -3, "C*": 6}, "sunlight_absorbed_by_an_opaque_piece_percent": 63, "daylight_through_a_10_nm_film_percent": 53, "width_of_hyperbolic_range_eV": 0.0, "absorption_of_a_small_sphere_in_water_um2_per_um3": {"400 to 700 nm": 11, "700 to 1350 nm": 16}, "mean_interband_ε2_from_800_to_2500_nm": 5.3}, "structure": {"cell": {"a": 6.865, "b": 11.882, "c": 6.865, "beta": 109.4}, "sites": [["Y", "4i", 0.2437, 0, 0.7559], ["Y", "8j", 0.2446, 0.1707, 0.2461], ["P", "2a", 0, 0, 0], ["P", "4g", 0, 0.3351, 0], ["P", "4h", 0, 0.1669, 0.5], ["F", "2d", 0, 0.5, 0.5]], "relaxed_in": "r²SCAN", "starting_structure": "a calculated one from the Alexandria database"}, "ground_state": {"method": "r²SCAN", "program": "dft", "energy_above_hull_meV_per_atom": 48, "magnetic_order": "none"}, "notes_on_the_results": {"notes": ["The mean ε₁ first rises through zero at 1.36 eV, but with an ε₂ of 2.7 that is too damped to count as a plasmon. With such a loss a zero counts only if its width is under a fifth of its energy, and this one's width is 0.32 eV. The lowest zero that is sharp, or has little loss, is the plasmon at 16.09 eV.", "Up to 8 eV, the mean ε₂ of the transitions between bands has a local peak of 8.7 at 4.6 eV. It is already over 1 at 0.3 eV, the lowest energy that is looked at, so no onset is given. A clear window, in which it stays under 1 just above the plasmon, is looked for only where the plasmon lies under 5 eV.", "At 633 nm, depending on the polarisation, the reflectance runs from 23 to 26%, a contrast of 3 points.", "Between 0.5 and 5 eV, a small sphere of it in water absorbs with its most prominent peak at 1.19 eV, where its cross-section for each volume is 40 μm² per μm³ and ε is −3.1 + 2.5i for the polarisation that absorbs most. The sphere's plasmon needs ε₁ near −3.5 and a small ε₂.", "From 6.59 eV to 6.95 eV, ε₁ is negative for one polarisation and positive for another, and that is the widest of several such stretches. But to count as hyperbolic it has to be larger in size than ε₂ in both, and no such range is 0.05 eV wide. Within that stretch it comes nearest at 6.80 eV, where ε is −0.31 + 6.7i at 51° from a and 0.28 + 6.7i at 31° from c."]}, "run_times": {"this_property": ["r²SCAN single point with independent-particle optics (12 atoms, 252 k-points, 126-point k-mesh for the optics, 156 bands, k·p interpolation between the k-points): 52 s on 16 vCPUs (AMD EPYC)."]}}